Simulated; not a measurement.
{"formula": "RbGeB3O7", "space_group": "Pna2_1", "property": "refractive index and optical absorption", "method": {"name": "r²SCAN by independent particles, moved to HSE06's gap, without excitons, local fields, phonons or spin–orbit coupling", "program": "dft", "known_error": "In our tests on 54 crystals with direct gaps over 1.2 eV, it missed the refractive index measured below the gap by 3% on average, while Abbe numbers were about a quarter too high, and absorption near the edge was often only half the measured."}, "notes": ["The onsets share the error of HSE06's gap. In our tests on 19 crystals other than halides to which it gave over 6 eV, HSE06 missed the measured gap, mostly an edge of absorption, by 0.65 eV on average, and was usually too narrow.", "The remaining notes are on the crystal's structure and ground state.", "The gap in r²SCAN is typically 20 to 30% too narrow, by our tests."], "values": {"refractive_index_at_long_wavelengths": 1.57, "electronic_permittivity": 2.45, "refractive_index_at_589_nm": 1.58, "refractive_index_at_589_nm_by_polarisation": {"along a": 1.57, "along b": 1.58, "along c": 1.58}, "birefringence_at_long_wavelengths": 0.017, "birefringence_at_589_nm": 0.018, "abbe_number": 75, "onset_of_direct_absorption_at_1_per_μm_eV": 7.32, "onset_above_band_gap_eV": 0.62, "onset_of_direct_absorption_at_10_per_μm_eV": 7.97, "direct_absorption_at_589_nm_per_μm": 0, "efficiency_of_an_ideal_solar_cell_0.5_μm_thick_by_direct_absorption_percent": 0.0}, "structure": {"cell": {"a": 9.402, "b": 9.477, "c": 6.974}, "sites": [["Rb", "4a", 0.0166, 0.1729, 0], ["Ge", "4a", 0.241, 0.6007, 0.0175], ["B", "4a", 0.026, 0.2756, 0.5524], ["B", "4a", 0.1506, 0.4254, 0.3113], ["B", "4a", 0.1763, 0.4829, 0.6427], ["O", "4a", 0.0616, 0.3187, 0.3554], ["O", "4a", 0.0861, 0.1353, 0.5916], ["O", "4a", 0.0846, 0.3799, 0.6922], ["O", "4a", 0.1273, 0.7374, 0.0771], ["O", "4a", 0.1916, 0.4385, 0.1229], ["O", "4a", 0.2037, 0.5151, 0.4503], ["O", "4a", 0.2511, 0.0669, 0.2691]], "relaxed_in": "r²SCAN", "starting_structure": "a measured one from the Crystallography Open Database"}, "ground_state": {"method": "r²SCAN", "program": "dft", "energy_above_hull_meV_per_atom": 0, "magnetic_order": "none"}, "notes_on_the_results": {"notes": ["Every transition is moved up by 1.21 eV, which makes the least direct gap 6.70 eV, as in HSE06. That is also its band gap.", "The transition across r²SCAN's least direct gap, at Γ, is forbidden or nearly so: its Kane energy 2|p|²/m is under 0.01 eV. The first transition at that point whose mean Kane energy is 1 eV or more lies 1.00 eV higher.", "Direct absorption that is under 1 per μm, but can still matter in a thick piece, begins at the least direct gap of 6.70 eV.", "Some polarisation reaches 1 per μm at 7.30 eV, and at 7.42 eV all of them do, a spread of 0.13 eV. By axis, it is first reached at 7.39 eV along a, 7.42 eV along b and 7.30 eV along c.", "Up to 14 eV, the mean ε₂, smoothed by 0.1 eV, has peaks of 1.6 at 9.2 eV and 2.8 at 10.5 eV."]}, "run_times": {"this_property": ["HSE06 single point with band energies (48 atoms, 12 k-points, bands at 6 k-points): 50 s on 16 vCPUs (AMD EPYC).", "r²SCAN single point with independent-particle optics (48 atoms, 36 k-points, 284 bands, k·p interpolation between the k-points): 73 s on 16 vCPUs (AMD EPYC).", "r²SCAN single point with independent-particle optics (48 atoms, 36 k-points, 1 k-point for the optics, 87 empty bands): 38 s on 16 vCPUs (AMD EPYC).", "Together these used 43 vCPU-minutes."]}}